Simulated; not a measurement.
{"formula": "CrGe", "space_group": "P2_13", "property": "dilute substitutional solute", "of": {"solute": "Ga"}, "method": {"name": "r²SCAN supercell, relaxed in a fixed cell and corrected for its strain", "program": "dft", "known_error": "In pure non-magnetic metals, plain r²SCAN missed 22 measured heats of solution by 0.13 eV on average and up to 0.5, 32 changes of volume by 0.6 Å³ and up to 3.8, with transition metals' the worst, and 18 bindings with a vacancy by 0.07 eV and up to 0.2, and all three heats at saturation were 0.3 to 0.7 eV too high; no compound was checked; no magnet was checked in this functional."}, "notes": ["One atom of Ga took the place of one of Ge or Cr in an antiferromagnetic supercell of 64 atoms that repeats every 9.8 Å, and the atoms were relaxed in the fixed cell. Each of two unlike sites was calculated.", "The remaining notes are on the crystal's structure and ground state.", "r²SCAN puts the magnetic metals Cr, Fe and Co too low in energy beside many of their compounds, so one that has been made can seem unstable, most of all where that element is among its competing phases.", "A non-collinear magnetic order, of which none was calculated, may be lower.", "r²SCAN can give a metal moments that are too large, or that the real one lacks, and can choose the wrong order.", "r²SCAN's large moments on Cr made several metals' volumes over 5% too large in our tests."], "caution": "The crystal's structure or ground state is in some doubt; see the notes after the results.", "structure": {"cell": {"a": 4.895}, "sites": [["Cr", "4a", 0.1128, 0.1128, 0.1128], ["Ge", "4a", 0.4039, 0.4039, 0.4039]], "relaxed_in": "r²SCAN", "starting_structure": "a calculated one from the Materials Project"}, "values": {"replaces": "Ge", "heat_of_solution_from_its_element_eV": -0.17, "chemical_potential_of_the_replaced_atom_for_that_heat_from_its_element_eV": 0.0, "heat_of_solution_at_saturation_eV": 0.22, "change_of_volume_Å3_per_solute_atom": 0.9}, "ground_state": {"method": "r²SCAN", "program": "dft", "energy_above_hull_meV_per_atom": 69, "magnetic_order": "antiferromagnetic"}, "notes_on_the_results": {"notes": ["Its heat of solution on Ge is −0.17 eV, counted from α-Ga (space group Cmce), so dissolving it gives off heat. By these energies the host lies above a mixture of other phases, and so can't grow in equilibrium. The conditions that those would set stand in for its growth, with a chemical potential, counted from the element at 0 K, of 0.00 eV for Ge. The heat would be 1.13 eV on Cr. At saturation the heat on Ge is 0.22 eV, with chemical potentials, counted from the elements at 0 K, of −0.39 eV for Ga and 0.00 eV for Ge, in equilibrium with solid Cr₅Ge₃ from the Materials Project and solid Cr₅GaGe₂ from our own calculations. That heat depends on how stable solid Cr₅GaGe₂ really is, for which only a predicted structure was used. The higher the heat at saturation, the less dissolves. The host lies 69 meV per atom above its competing phases of other formulas, and is taken as level with them for the chemical potentials, which is a convention: setting them by the host and some of those phases could move a heat by many times that much.", "With the Ga on Ge, relaxing moves the nearest atoms: 7 Cr by 0.04 Å outwards on average; 2 Ge by 0.06 Å inwards. The Ga stays on the site, and as nearest neighbours has 7 Cr at 2.53 to 2.79 Å and 4 Ge at 2.87 to 2.99 Å. By the cell's stress and the host's bulk modulus, each atom of Ga would swell the crystal by 0.9 Å³, or 6% of a mean atom's volume. The Ga has next to no moment.", "On Cr the Ga would change the volume by +6.4 Å³, and has 7 Ge at 2.69 to 2.82 Å and 5 Cr at 2.83 to 3.22 Å.", "No site between the atoms was calculated. Each cell was relaxed again after the Ga had been pushed 0.3 Å off its place, so that no symmetry could hold it. That gained no more than 0.02 eV. A lower form may still have been missed. Zero-point motion and the entropy of vibrations are left out.", "The remaining notes are on the crystal's structure and ground state.", "In its magnetic order, a distortion strains the crystal by up to 0.4% and shifts atoms by up to 0.07 Å, which is averaged out in the structure that is given."]}, "run_times": {"this_property": ["Choice of a supercell: 3 s on 16 vCPUs (Intel Xeon).", "r²SCAN single point (8 atoms, 1,536 k-points, spin-polarised): 58 s on 16 vCPUs (AMD EPYC).", "r²SCAN single point, 2 runs (8 atoms, 1,536 k-points, spin-polarised): 46 to 48 s each on 16 vCPUs (AMD EPYC).", "r²SCAN single point, 2 runs (64 atoms, 192 k-points, spin-polarised): 13 min each on 32 vCPUs (Intel Xeon).", "r²SCAN relaxation in a fixed cell, 6 runs (64 atoms, 3×3×3 k-mesh, spin-polarised): from 3.4 min (4 steps) to 4.8 min (6 steps) on 16 vCPUs (AMD EPYC), summing to 25 min.", "Together these used 21 vCPU-hours.", "Its runs, timed or not, include those on the perfect crystal, but not any shared ones behind its elements' energies and its competing phases."]}}